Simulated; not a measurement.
{"formula": "FeAs2O", "space_group": "Pmc2_1", "property": "one free layer's structure and bands, and the energy to peel it off the crystal", "method": {"name": "r²SCAN+rVV10, with HSE06 for the gap that is marked so", "program": "dft", "known_error": "Layers with moments or a Hubbard U are all but untested against measurement, and in our tests of r²SCAN+rVV10 on others its exfoliation energies lay within the wide scatter of measurements for three crystals and 35% under the one measurement for a fourth, the gaps of 11 monolayers were on average a fifth narrower than tunnelling spectra give on a substrate (which itself narrows them), and the ionisation energies of three dichalcogenides were within 0.15 eV of the usual values on a substrate, so that with the narrow gaps their affinities came out 0.4 to 0.6 eV too large, while wide-gap BN's ionisation energy was 1.5 eV too small. Those tests were all without HSE06."}, "notes": ["The gap is called direct or indirect in the zone of the layer's magnetic cell.", "The layer's values leave out spin–orbit coupling.", "The free layer keeps the order of spins that it has within the crystal, and no other was tried.", "The layer was relaxed with about 14 Å of vacuum between its images, keeping its symmetry, and wasn't tested for distortions or unstable vibrations. Its cell is converged to about 0.3% by its stress, with any steps made between relaxations in fixed cells.", "The space group and the ground state are the bulk crystal's, as are the sizes of the errors in the later notes, though their warnings about the method hold for the layer too.", "The remaining notes are on the crystal's structure and ground state.", "Without a U, the gap in r²SCAN+rVV10 of a compound with moments on an open d shell can be several times too narrow.", "r²SCAN+rVV10 can choose the wrong magnetic order, or give one to a crystal that really has none."], "caution": "Some of these results are doubtful; see the notes after them.", "structure": {"free_layer": {"layer_group_in_its_standard_setting": "pm2_1b", "cell": {"a": 5.856, "b": 6.963, "gamma": 90.0}, "columns": ["element", "x", "y", "height_Å", "moment_within_its_sphere_μB"], "atoms": [["Fe", 0.0496, 0.25, -1.329, -3.06], ["Fe", 0.0496, 0.75, -1.329, 3.06], ["Fe", 0.5496, 0.25, 1.329, 3.06], ["Fe", 0.5496, 0.75, 1.329, -3.06], ["As", 0.4573, 0.0, -2.541, 0.0], ["As", 0.4573, 0.5, -2.541, 0.0], ["As", 0.6257, 0.25, -1.164, 0.0], ["As", 0.6257, 0.75, -1.164, 0.0], ["As", 0.1257, 0.25, 1.164, 0.0], ["As", 0.1257, 0.75, 1.164, 0.0], ["As", 0.9573, 0.0, 2.541, 0.0], ["As", 0.9573, 0.5, 2.541, 0.0], ["O", 0.1597, 0.0, -1.861, 0.0], ["O", 0.1597, 0.5, -1.861, 0.0], ["O", 0.6597, 0.0, 1.861, 0.0], ["O", 0.6597, 0.5, 1.861, 0.0]], "relaxed_in": "r²SCAN+rVV10"}, "bulk_crystal": {"cell": {"a": 3.502, "b": 7.397, "c": 5.887}, "sites": [["Fe", "2a", 0, 0.1706, 0], ["As", "2a", 0, 0.1649, 0.4225], ["As", "2b", 0.5, 0.3431, 0.6026], ["O", "2b", 0.5, 0.2324, 0.8877]], "relaxed_in": "r²SCAN+rVV10", "starting_structure": "a calculated one from the Open Quantum Materials Database"}}, "values": {"exfoliation_energy_meV_per_Å2": 20.9, "exfoliation_energy_meV_per_atom": 54, "exfoliation_energy_from_a_better_stacking_meV_per_Å2": 24.5, "layer_band_gap_eV": 0.87, "layer_gap_is_direct": true, "layer_valence_top_at": "Γ", "layer_conduction_bottom_at": "Γ", "layer_band_gap_hse06_eV": 2.1, "layer_ionisation_energy_eV": 4.43, "layer_electron_affinity_eV": 3.56, "layer_magnetic_order": "antiferromagnetic", "layer_thickness_between_outermost_nuclei_Å": 5.08, "layer_strain_when_freed_percent": {"least": -0.6, "greatest": -0.5}, "layer_spacing_in_the_crystal_Å": 7.4, "shortest_contact_between_layers_Å": 3.39}, "ground_state": {"method": "r²SCAN+rVV10", "program": "dft", "energy_above_hull_meV_per_atom": 327, "magnetic_order": "antiferromagnetic"}, "notes_on_the_results": {"notes": ["By an estimate from runs of rigid layers, the crystal would gain 3.6 meV/Å² by sliding its layers to another stacking.", "Where the edges lie is less sure than the gap, since other valleys may come close.", "In HSE06, by the DFT code, at the same positions and without spin–orbit coupling, the layer's gap is 2.10 eV. The crystal's gap in HSE06 is 1.56 eV.", "The cell given is the layer's magnetic one, with 2 times the area of its chemical cell.", "The shortest contact between the crystal's layers is As–O, which may be partly a chemical bond, unlike those in the van der Waals crystals of our tests."]}, "run_times": {"this_property": ["r²SCAN+rVV10 single point, 28 runs (16 atoms, spin-polarised): from 15 s to 74 s (both of those: 150 k-points) on 16 vCPUs (AMD EPYC), summing to 15 min.", "r²SCAN+rVV10 relaxation in a fixed cell, 4 runs (16 atoms, 30 k-points, spin-polarised, cell with vacuum): from 23 s (5 steps) to 39 s (7 steps) on 16 vCPUs (AMD EPYC), summing to 1.9 min.", "r²SCAN+rVV10 single point with band energies, 2 runs (16 atoms, 30 k-points, spin-polarised, cell with vacuum): 45 s (bands at 26 k-points) and 71 s (bands at 58 k-points) on 16 vCPUs (AMD EPYC).", "HSE06 single point with band energies (16 atoms, 12 k-points, bands at 6 k-points, spin-polarised, cell with vacuum): 2.0 min on 32 vCPUs (AMD EPYC).", "HSE06 single point with band energies (16 atoms, 32 k-points, bands at 1 k-point, spin-polarised): 91 s on 16 vCPUs (AMD EPYC).", "Together these used 6.5 vCPU-hours."]}}